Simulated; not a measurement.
{"formula": "SmScO3", "space_group": "Pnma", "property": "the gap in a hybrid made for molecules, with unscreened exchange at long range", "method": {"name": "a long-range corrected hybrid, starting from the crystal as relaxed in r²SCAN", "program": "dft", "settings": {"hybrid": "CAM-B3LYP"}, "run_in": "CAM-B3LYP", "as_run": ["The DFT code calculated the crystal as relaxed in r²SCAN, with no atom moved, in CAM-B3LYP, which has 19% exact exchange at short range and 65% at long range, with parameters fitted to molecules."], "in_general": "CAM-B3LYP (Yanai et al., 2004) and LC-ωPBE (Vydrov and Scuseria, 2006) lack a crystal's screening. Spin–orbit coupling and zero-point motion are left out. Allowing for those, in our tests CAM-B3LYP's gaps were 1 to 3 eV too wide in semiconductors and main-group oxides, and LC-ωPBE's 4 to 5, reaching 5 and 7 with partly filled d shells. CAM-B3LYP was within about 1 eV in alkali halides and alkaline-earth fluorides. The DFT code gives the levels and the moments. Our own scripts find the band edges, taking levels between the k-mesh's points from a like hybrid of shorter range.", "caveats": ["The 4f electrons of Sm are held in the core, so these bands lack their levels, some of which may really lie inside a gap.", "Our PAW files hold the 4f electrons of Sm in the core, as those of a trivalent ion, so its 4f moments and levels are left out unless a method treats that shell by name."]}, "notes": ["The DFT code calculated the crystal as relaxed in r²SCAN, with no atom moved, in CAM-B3LYP, which has 19% exact exchange at short range and 65% at long range, with parameters fitted to molecules.", "The 4f electrons of Sm are held in the core, so these bands lack their levels, some of which may really lie inside a gap."], "values": {"band_gap_by_CAM-B3LYP_in_eV": 9.46}, "structure": {"cell": {"a": 5.774, "b": 7.966, "c": 5.513}, "sites": [["Sm", "4c", 0.0603, 0.25, 0.4825], ["Sc", "4a", 0, 0, 0], ["O", "4c", 0.4542, 0.25, 0.6167], ["O", "8d", 0.1971, 0.5612, 0.6952]], "relaxed_in": "r²SCAN", "starting_structure": "a measured one from the Crystallography Open Database"}, "notes_on_the_results": {"notes": ["Band gap (CAM-B3LYP): 9.46 eV, direct, at Γ. r²SCAN's own gap is 4.99 eV, and direct."]}, "run_times": {"this_calculation": ["CAM-B3LYP single point (20 atoms, 24 k-points): 66 s on 16 vCPUs (AMD EPYC).", "The DFT code, double-range-separated hybrid single point with band energies (20 atoms, 24 k-points, bands at 4 k-points): 3.0 min on 16 vCPUs (AMD EPYC).", "Together these used 65 vCPU-minutes."]}}